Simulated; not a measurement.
{"formula": "Sc12Fe6Bi", "space_group": "Im-3", "property": "magnetocrystalline anisotropy and orbital moments", "method": {"name": "r²SCAN with spin–orbit coupling, by second variation with a local stand-in for r²SCAN's exchange–correlation kernel in the spins' response", "program": "dft", "known_error": "We haven't tested its orbital moments against measurements."}, "notes": ["Orbital moments are means over a site's atoms, within atomic spheres, in second variation, and positive where parallel to the atom's spin.", "The finest k-mesh has 125 points, with 206 empty bands and a smearing of 0.1 eV.", "The remaining notes are on the crystal's structure and ground state.", "r²SCAN puts the magnetic metals Cr, Fe and Co too low in energy beside many of their compounds, so one that has been made can seem unstable, most of all where that element is among its competing phases.", "r²SCAN can give a metal moments that are too large, or that the real one lacks, and can choose the wrong order."], "values": {"anisotropy_constant_MJ_per_m3": null, "spin_magnetisation_T": 0.22, "orbital_moments_μB": {"spins along a": {"Fe": 0.037}}}, "structure": {"cell": {"a": 9.131}, "sites": [["Sc", "24g", 0, 0.1986, 0.2959], ["Fe", "12e", 0.1159, 0, 0.5], ["Bi", "2a", 0, 0, 0]], "relaxed_in": "r²SCAN", "starting_structure": "a calculated one from the Alexandria database"}, "ground_state": {"method": "r²SCAN", "program": "dft", "energy_above_hull_meV_per_atom": 99, "magnetic_order": "ferromagnetic"}, "notes_on_the_results": {"notes": ["Spin–orbit coupling is added to the collinear state by second variation. In r²SCAN the spin moments within atomic spheres are Sc −0.20, Fe 1.98 μB.", "The crystal and its order are cubic, so to second order in the coupling no direction is favoured. The fourth-order constant that is left isn't calculated. In a metal it is usually some hundredths of a MJ/m³, but can be much more where an atom has a large orbital moment."]}, "run_times": {"this_property": ["r²SCAN single point with force-theorem magnetic anisotropy (19 atoms, 5×5×5 k-mesh, spin-polarised): 29 s on 16 vCPUs (AMD EPYC)."]}}